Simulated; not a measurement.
{"conductor": "NiAl (CsCl type)", "fault": "antiphase boundary on (3 1 0), with the vector 1/2[1 -1 1]", "series": ["Planar faults in NiAl (CsCl type)", "The antiphase boundary on (3 1 0), with the vector 1/2[1 -1 1], in CsCl type conductors"], "method_of_the_energies": "Plane-wave PAW DFT in our DFT code, at 0 K, without vibrations or spin–orbit coupling. The periodic cell has 76 atoms, and two faults about 17 Å apart, which an inversion makes alike. r²SCAN relaxed its atoms (to 0.015 eV/Å, on a coarser mesh, and without the program's test for saddles) and its third vector. The energies are single points on a mesh of 476 k-points in the whole zone, in 2 layers along the normal, with a Gaussian smearing of 0.15 eV extrapolated to none, and with the search for lower electronic states on. Those in PBEsol and RPBE are on r²SCAN's structures, scaled evenly to each method's own bulk volume. The plane waves fade out smoothly around 480 eV in r²SCAN, 450 eV in PBEsol and 450 eV in RPBE. The fault's energy is the excess over the perfect crystal, on the same k-points in the plane, so that much of their error cancels.", "method_of_the_resistance": "Landauer transmission at zero bias between two semi-infinite perfect crystals, from plane-wave PAW DFT in our DFT code, in r²SCAN, PBEsol and LAK (the meta-GGA of Lebeda, Aschebrock and Kümmel), all on one structure. The junction's potential comes from a slab of 108 atoms, with about 15 Å or more of each crystal, k-points that span 38 Å or more, a Gaussian smearing of 0.1 eV and no search for lower electronic states. The program then solved that slab again with Fermi–Dirac occupations at 300 K, on k-points that it chose for an error of 2% in the resistance (360 inequivalent ones in r²SCAN, where the table of runs counts the first run's). Each crystal's potential comes from a bulk run of its own. The plane waves fade out smoothly around 480 eV in r²SCAN, 360 eV in PBEsol and 570 eV in LAK. The conductance per area, G, is averaged over the electrons' energies at 300 K, with the atoms at rest, and is summed over 917 inequivalent k-points in r²SCAN, which the program refined. With G₁ and G₂ the perfect crystals' ballistic conductances, the specific resistance is 1/G − (1/G₁ + 1/G₂)/2, a formula that takes the arriving electrons' directions to be randomised. 1 fΩ m² is 10⁻¹⁵ Ω m². The junction is one fault of the periodic cell, cut midway to the next on each side, and not relaxed again.", "structure_found_by": "The crystal above a plane was moved by the vector. r²SCAN relaxed that from a shaken start, in its smallest repeat. So it's the sharp fault, with no search for a wider or rebuilt one.", "tests": "For four faults in Cu, Ru and NiAl, a cell about 1.5 times as long, on finer meshes, changed the energy by under 1% and the resistance by under 3%. On 15 ordered grain boundaries in 11 conductors, 25 Å of each crystal in the slab changed the resistance by at most 0.5%. As a second code, SIESTA with TBtrans repeated 21 of our smaller general boundaries and faults in PBEsol, on the same structures and by the same formula. Of those, 9 had guests, and all were drawn at random. Our DFT code's whole resistance differed from SIESTA's by a median 0.9%, and by at most 19%.", "lab_check": "We found no usable measurement of the resistance of a boundary or fault in such a compound. On elemental metals' clean boundaries this method missed its lab check, as in earlier studies, since real polycrystals resisted up to several times as much. These energies haven't been compared with measurements.", "geometry": {"r²SCAN_lattice_constants_A": [2.864, 2.864, 2.864], "further_slide_as_it_relaxed_A": 0.1}, "energy_J_m2": {"r²SCAN": 1.207, "PBEsol": 1.177, "RPBE": 1.045}, "resistance": {"r²SCAN": {"specific_resistance_fOhm_m2": 0.305, "conductance_per_fOhm_m2": 0.7664, "perfect_crystal's_ballistic_conductance_per_fOhm_m2": 1.0, "percent_of_channels_reflected": 23.3, "program's_estimate_of_the_k_sum's_error_in_the_conductance_percent": 0.9}, "PBEsol": {"specific_resistance_fOhm_m2": 0.289, "conductance_per_fOhm_m2": 0.7793, "perfect_crystal's_ballistic_conductance_per_fOhm_m2": 1.01, "percent_of_channels_reflected": 22.5, "program's_estimate_of_the_k_sum's_error_in_the_conductance_percent": 0.9}, "LAK": {"specific_resistance_fOhm_m2": 0.328, "conductance_per_fOhm_m2": 0.7513, "perfect_crystal's_ballistic_conductance_per_fOhm_m2": 0.997, "percent_of_channels_reflected": 24.6, "program's_estimate_of_the_k_sum's_error_in_the_conductance_percent": 0.8}}, "its_range_across_methods_as_percent_of_their_mean": 12.6, "resistivity_that_one_such_fault_across_a_line_every_10_nm_would_add_uOhm_cm": {"r²SCAN": 3.05, "PBEsol": 2.89, "LAK": 3.28}, "copper_by_the_same_methods": {"of": "the mean of six asymmetric high-angle grain boundaries", "specific_resistance_fOhm_m2": {"r²SCAN": 0.185, "PBEsol": 0.184, "LAK": 0.19}, "this_one's_over_that": {"r²SCAN": 1.6, "PBEsol": 1.6, "LAK": 1.7}}, "the_fault": {"about": "In r²SCAN, against the perfect crystal with as many atoms. An atom is disturbed if its dozen or so nearest neighbours lie, as a root mean square, over 0.25 Å from their places on either side, where one of the wrong element counts as missing.", "repeat's_area_A2": 25.9, "excess_volume_A3_per_A2": 0.05, "disturbed_atoms_per_nm2": 46.3, "thickness_of_their_layer_A": 4.4, "change_in_pairs_within_2.67_A_per_nm2": {"Al–Al": 0.0, "Al–Ni": -46.3, "Ni–Ni": 23.1}, "shortest_distances_A": {"Al–Al": {"here": 2.69, "in_the_bulk": 2.86}, "Al–Ni": {"here": 2.38, "in_the_bulk": 2.48}, "Ni–Ni": {"here": 2.52, "in_the_bulk": 2.86}}, "roomiest_hole's_distance_to_its_atoms_A": {"here": 1.71, "in_the_bulk": 1.6}}, "structure": {"repeat_in_the_plane_A": [[2.8638, 0.0, 0.0], [0.0, 9.056, 0.0]], "lower_crystal": {"fills_the_heights_below_A": -0.453, "vectors_A": [[-2.8638, 0.0, 0.0], [0.0, -9.056, 0.0], [0.0, 2.7168, 0.9056]], "atoms_A": [["Ni", 2.864, 3.622, -1.811], ["Al", 1.432, 4.528, 0.0]]}, "atoms_between_A": [["Al", 1.432, 4.528, 0.0], ["Ni", 0.0, 0.0, 0.0], ["Al", 1.432, 7.244, 0.903], ["Ni", 0.0, 2.719, 0.912], ["Ni", 0.001, 5.426, 1.809], ["Al", 1.432, 0.905, 1.813], ["Ni", 0.001, 8.147, 2.724], ["Al", 1.433, 3.624, 2.728], ["Al", 1.433, 6.323, 3.605], ["Ni", 0.001, 1.814, 3.626], ["Al", 1.433, 0.011, 4.534], ["Ni", 0.002, 4.542, 4.561], ["Ni", 0.002, 7.213, 5.375], ["Al", 1.434, 2.716, 5.425], ["Al", 1.434, 5.446, 6.427], ["Ni", 0.002, 0.874, 6.431], ["Al", 1.434, 8.07, 7.146], ["Ni", 0.003, 3.656, 7.195], ["Al", 1.435, 1.969, 8.06], ["Ni", 0.003, 6.434, 8.173], ["Ni", 1.435, 4.571, 9.083], ["Al", 0.003, -0.008, 9.198], ["Ni", 1.435, 7.359, 10.059], ["Al", 0.004, 2.94, 10.116], ["Al", 0.004, 5.567, 10.826], ["Ni", 1.435, 1.081, 10.833], ["Al", 0.004, 8.297, 11.832], ["Ni", 1.436, 3.803, 11.883], ["Ni", 1.436, 6.471, 12.693], ["Al", 0.004, 1.948, 12.726], ["Ni", 1.436, 0.144, 13.63], ["Al", 0.004, 4.691, 13.652], ["Al", 0.004, 7.39, 14.527], ["Ni", 1.437, 2.869, 14.536], ["Al", 0.005, 1.054, 15.444], ["Ni", 1.437, 5.59, 15.448], ["Ni", 1.437, 8.294, 16.342], ["Al", 0.005, 3.772, 16.356], ["Al", 0.005, 6.487, 17.257], ["Ni", 1.437, 1.959, 17.257]], "upper_crystal": {"fills_the_heights_above_A": 17.71, "vectors_A": [[-2.8638, 0.0, 0.0], [0.0, -9.056, 0.0], [0.0, 2.7168, 0.9056]], "atoms_A": [["Ni", 1.437, 5.581, 15.446], ["Al", 0.005, 6.487, 17.257]]}}, "run_times": ["r²SCAN relaxation of the bulk, in our DFT code (2 atoms): 6 s on 16 vCPUs (AMD EPYC).", "r²SCAN relaxation of the faulted cell, in our DFT code (76 atoms): 10 s on one H200.", "r²SCAN single points of the grains' perfect crystals, in our DFT code, 2 runs (2 atoms): 7 to 22 s each on one H200.", "r²SCAN single point of the bicrystal, in our DFT code (76 atoms): 52 s on one H200.", "PBEsol relaxation of the bulk, in our DFT code (2 atoms): 6 s on 16 vCPUs (AMD EPYC).", "PBEsol single point of the bicrystal, in our DFT code (76 atoms): 28 s on one H200.", "PBEsol single points of the grains' perfect crystals, in our DFT code (2 atoms): 15 s on one H200.", "RPBE relaxation of the bulk, in our DFT code (2 atoms): 6 s on 16 vCPUs (AMD EPYC).", "RPBE single point of the bicrystal, in our DFT code (76 atoms): 31 s on one H200.", "RPBE single points of the grains' perfect crystals, in our DFT code (2 atoms): 15 s on one H100.", "r²SCAN transmission in our DFT code (108 atoms): 255 s on one H100.", "PBEsol transmission in our DFT code (108 atoms): 175 s on one H100.", "LAK transmission in our DFT code (108 atoms): 290 s on one H100."]}